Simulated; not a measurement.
{"formula": "Hg2GeS", "space_group": "R3m", "property": "refractive index and optical absorption", "method": {"name": "r²SCAN+rVV10 by independent particles, moved to HSE06's gap, without excitons, local fields, phonons or spin–orbit coupling", "program": "dft", "known_error": "In our tests on 54 crystals with direct gaps over 1.2 eV, it missed the refractive index measured below the gap by 3% on average, while Abbe numbers were about a quarter too high, and absorption near the edge was often only half the measured."}, "notes": ["Local fields would lower the index and the absorption most for light polarised perpendicular to its layers. In our tests on four layered semiconductors, that index less the one within the layers was 0.2 to 0.6 too high, so a large birefringence may be half the real one, and a small one many times too small or of the wrong sign.", "Coordinates of k are in the reciprocal axes of the conventional cell.", "The remaining notes are on the crystal's structure and ground state.", "Without spin–orbit coupling, a narrow gap in r²SCAN+rVV10 of a compound of Sb, Te, Hg or Tl can be too wide as well as too narrow.", "With spin–orbit coupling a gap in r²SCAN+rVV10 is usually too narrow, so it needn't be nearer the real one than the gap without."], "caution": "Some of these results are doubtful; see the notes after them.", "structure": {"cell": {"a": 3.409, "c": 30.264}, "sites": [["Hg", "3a", 0, 0, 0], ["Hg", "3a", 0, 0, 0.4242], ["Ge", "3a", 0, 0, 0.5688], ["S", "3a", 0, 0, 0.8569]], "relaxed_in": "r²SCAN+rVV10", "starting_structure": "a calculated one from the Alexandria database"}, "values": {"refractive_index_at_long_wavelengths": 3.87, "electronic_permittivity": 15.0, "refractive_index_at_589_nm": 4.57, "refractive_index_at_589_nm_by_polarisation": {"across c": 4.49, "along c": 4.73}, "birefringence_at_long_wavelengths": 0.293, "birefringence_at_589_nm": 0.249, "abbe_number": null, "onset_of_direct_absorption_at_1_per_μm_eV": 1.13, "onset_above_band_gap_eV": 0.64, "onset_of_direct_absorption_at_10_per_μm_eV": 1.32, "direct_absorption_at_589_nm_per_μm": 35, "efficiency_of_an_ideal_solar_cell_0.5_μm_thick_by_direct_absorption_percent": 8.8}, "ground_state": {"method": "r²SCAN+rVV10", "program": "dft", "energy_above_hull_meV_per_atom": 71, "magnetic_order": "none"}, "notes_on_the_results": {"notes": ["Every transition is moved up by 0.07 eV, which makes the least direct gap 1.13 eV, as in HSE06. The band gap in HSE06 is 0.49 eV, and without phonons nothing is absorbed between the two.", "The transition across r²SCAN+rVV10's least direct gap, at a point near k = (0, 0.48, 1.13), is allowed: its Kane energy 2|p|²/m is 2.77 eV, as a mean over polarisations (3.9 across c and 0.47 along c).", "The polarisations' onsets lie close together: their spread, from where one reaches 1 per μm to where all do, is 0.01 eV.", "Up to 8 eV, the mean ε₂, smoothed by 0.1 eV, has peaks of 21 at 2.9 eV, 10 at 4.4 eV and 6.3 at 6.7 eV.", "Light of 589 nm lies above the direct gap, so the index there is the real part of a complex one, which we haven't tested and which can change fast with the wavelength. The mean index doesn't rise from 656 nm to 486, where it is 4.53 and 4.07, so it has no Abbe number.", "Sunlight (AM1.5G) offers 66.8 mA/cm² above the band gap of 0.49 eV, of which a film 500 nm thick on a mirror, with no reflection at its front, absorbs 43.4 by direct transitions. With only the radiative loss of a perfect absorber with that gap, a film's efficiency would be 8.8%. With so indirect a gap a real film also absorbs with a phonon's help, as silicon does, and could be far more efficient.", "Spin–orbit coupling, which is left out, narrows the least direct gap by 0.09 eV, and may move the onsets by as much.", "The onsets share the error of HSE06's gap. In our tests on 27 semiconductors to which it gave under 1 eV, HSE06 missed the measured gap by 0.2 eV on average.", "The remaining notes are on the crystal's structure and ground state.", "The crystal's relaxation began in space group Cm with 4 atoms in the primitive cell, and ended within 0.03 Å of the higher symmetry of space group R3m."]}, "run_times": {"this_property": ["HSE06 single point with band energies (4 atoms, 192 k-points, bands at 12 k-points): 41 s on 16 vCPUs (Intel Xeon).", "r²SCAN+rVV10 single point with independent-particle optics (4 atoms, 300 k-points, 50 bands, k·p interpolation between the k-points): 82 s on 4 vCPUs (Intel Xeon).", "r²SCAN+rVV10 single point with independent-particle optics (4 atoms, 300 k-points, 1 k-point for the optics, 7 empty bands): 35 s on 4 vCPUs (Intel Xeon).", "Together these used 19 vCPU-minutes."]}}